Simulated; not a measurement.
{"formula": "Cd2ZnS3", "space_group": "Imm2", "property": "point defect", "of": {"defect": "S on Zn's site"}, "method": {"name": "r²SCAN supercell at one k-point, searched from several starting structures in PBEsol, corrected for its size, and set against HSE06's band edges", "program": "VASP 6.6.1, with our DFT code for the band edges and the permittivity, and pydefect 0.10.1 for the correction"}, "notes": ["Charges from +4 to −2 were calculated, in a supercell of 48 atoms whose images lie 9.9 Å apart. There, at one mean-value k-point, away from Γ, VASP relaxed 29 defect structures with PBEsol, and then, with r²SCAN, the best at each charge that the defect held. A relaxation stops, often at its first step in the second functional, once it is predicted to gain under 4 meV more in the first or 8 meV in the second, and that gain is counted. One that runs out of steps may have up to 50 meV left. The size correction (after Kumagai and Oba) uses a static permittivity of 8.9 to 9.2 by axis.", "The remaining notes are on the crystal's structure and ground state.", "The gap in r²SCAN is typically 20 to 30% too narrow, by our tests."], "caution": "Some of these results are doubtful; see the notes after them.", "structure": {"cell": {"a": 4.013, "b": 12.119, "c": 5.743}, "sites": [["Cd", "4d", 0, 0.3368, 0], ["Zn", "2a", 0, 0, 0.0013], ["S", "2b", 0, 0.5, 0.7219], ["S", "4d", 0, 0.1578, 0.7689]], "relaxed_in": "r²SCAN", "starting_structure": "a calculated one from the Alexandria database"}, "values": {"host_band_gap_eV": 2.37, "stable_charges": [2, 1, 0, -1, -2], "transition_levels": [{"charges": "+2/+1", "above_valence_band_eV": 0.31, "below_conduction_band_eV": 2.05}, {"charges": "+1/0", "above_valence_band_eV": 0.89, "below_conduction_band_eV": 1.48}, {"charges": "0/-1", "above_valence_band_eV": 1.82, "below_conduction_band_eV": 0.55}, {"charges": "-1/-2", "above_valence_band_eV": 1.85, "below_conduction_band_eV": 0.51}], "formation_energy_with_fermi_level_at_valence_band_top_eV": {"+3": 1.49, "+2": 1.04, "+1": 1.35, "0": 2.24, "-1": 4.05, "-2": 5.91}, "formation_energy_with_fermi_level_in_mid_gap_eV": 2.24, "growth_for_these_energies": {"favours_the_defect": "most", "chemical_potentials_from_elements_at_0_K_eV": {"S": 0.0, "Zn": -1.96}, "in_equilibrium_with": ["the phases into which the crystal would decompose, in its place", "elemental S", "solid ZnS from the Materials Project"]}, "opposite_growth": {"chemical_potentials_from_elements_at_0_K_eV": {"S": -1.62, "Zn": -0.34}, "in_equilibrium_with": ["the phases into which the crystal would decompose, in its place", "elemental Cd", "solid CdS from the Materials Project", "solid ZnS from the Materials Project"], "adds_to_formation_energy_eV": 3.24}, "unpaired_electrons": {"+2": 0, "+1": 1, "0": 0, "-1": 1, "-2": 0}, "capture_of_a_carrier": {"charge_before": 1, "captures": "electron", "zero_phonon_line_eV": 1.48, "relaxation_energy_eV": 0.64, "mean_phonon_energy_meV": 21, "huang_rhys_factor": 30.6, "classical_barrier_to_nonradiative_capture_eV": 0.27, "emission_peak_if_radiative_eV": 0.84, "emission_width_at_300_K_eV": 0.44}}, "ground_state": {"method": "r²SCAN", "program": "our DFT code", "energy_above_hull_meV_per_atom": 12, "magnetic_order": "none"}, "notes_on_the_results": {"notes": ["Aligned by the mean electrostatic potential, HSE06's valence-band top lies 0.40 eV below r²SCAN's, and its conduction-band bottom 0.20 eV above r²SCAN's, whose gap is 1.76 eV with the supercell's settings. Unless it is said below, a deep level stays put while those edges move, so its depth changes by that edge's shift.", "At a charge of +2, it has 2 S at 2.06 to 2.09 Å, where Zn had 4 S at 2.33 to 2.37 Å (of which 2 S are now 2.63 to 2.65 Å away). At a charge of +1, with one unpaired electron and 79% of the atoms' spin on three S, it has 2 S at 2.09 Å, where Zn had 4 S at 2.33 to 2.37 Å (of which 2 S are now 2.86 to 2.92 Å away), and lies 0.4 Å off the site. At a charge of 0, it has 3 S at 2.24 to 2.49 Å, where Zn had 4 S at 2.33 to 2.37 Å (of which 1 S is now 3.33 Å away), and lies 0.8 Å off the site. At a charge of −1, with one unpaired electron and 60% of the atoms' spin on one S, it has 1 S at 2.08 Å, where Zn had 4 S at 2.33 to 2.37 Å (of which 3 S are now 2.73 to 3.41 Å away), and lies 1.2 Å off the site, and one S atom has moved 0.7 Å away from the defect's site. At a charge of −2, it has 1 S at 2.14 Å, where Zn had 4 S at 2.33 to 2.37 Å (of which 3 S are now 3.15 to 3.51 Å away), and lies 1.8 Å off the site, and one S atom has moved 1.3 Å away from the defect's site.", "These energies put the crystal 12 meV per atom above its competing phases of other formulas, which is within the functional's error, so it is taken as level with them, which narrows the chemical potentials' range or fixes them.", "At a charge of +1 the defect can capture an electron from the conduction-band bottom, which frees 1.48 eV. The atoms then move, by 5.3 amu^½ Å in mass-weighted distance, and give 0.64 eV to phonons, so the emission peaks at 0.84 eV. Of that relaxation, 0.13 eV is the correction for the cell's size, mostly for the ions' polarisation beyond it. The motion and its forces are only those within the cell. By the forces that set off that motion, the phonons' mean energy is 21 meV, and so the Huang–Rhys factor is 31. That makes the band 0.27 eV wide at half its height in the cold, and 0.44 eV at 300 K. The two states' parabolas cross 0.27 eV up, which is the classical barrier to capture without light. Any error in HSE06's gap passes into these energies. Stiff modes rule the phonons' mean energy, so the Huang–Rhys factor is a lower bound. In our tests in GaN, this method's emission peaks were 0.15 to 0.9 eV too low.", "With the Fermi level at the valence-band top, the formation energy is 2.51 eV at a charge of +4. By these runs that charge is never stable, and in a larger cell the defect may not keep it.", "At a charge of +3, where it isn't stable, the last carriers may be the band's own, which only so small a cell holds near the defect. The size correction reaches 1.8 eV, so the energy at a charge of +3 is less sure. The level (+2/+1) lies inside r²SCAN's own valence band, and would leave the gap if it moved with that edge to HSE06's. The charge −1 is stable by only 0.02 eV, which is within this method's error, so it may not be stable at all. Only the nearest neighbours are listed, so longer bonds may be left out."], "on_the_method": {"known_error": "This sort of defect wasn't checked systematically, but donors' levels deeper than 0.1 eV were 0.4 eV from measured ones on average, and anion vacancies' 0.6 eV; formation energies were 0.5 eV off for Schottky and Frenkel pairs, nearly all in halides, and a like calculation of neutral oxygen vacancies was 0.8 eV off."}}, "run_times": {"this_property": ["Our DFT code, r²SCAN single point (6 atoms, 64 k-points): 4 s on 4 vCPUs (Intel Xeon 6975P-C).", "Our DFT code, HSE06 single point (6 atoms, 72 k-points): 13 s on 16 vCPUs (AMD EPYC).", "Our DFT code, r²SCAN single point with band energies (6 atoms, 135 k-points, bands at 4 k-points): 7 s on 4 vCPUs (Intel Xeon 6975P-C).", "Our DFT code, r²SCAN DFPT Γ-point phonons, permittivity and Born charges with their ground state (6 atoms, 120 k-points, 540-point k-mesh for the density and further k-points of its own for the field's response): 2.2 min on 4 vCPUs (Intel Xeon 6975P-C).", "pydefect, finite-size charge corrections, 30 runs: 1 to 3 s each on 4 vCPUs, summing to 62 s.", "Its runs, timed or not, include those on the perfect crystal, and any on an element, but not those behind its hull of competing phases."]}}